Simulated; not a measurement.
{"formula": "Mn2(BO3)F", "space_group": "Pnma", "property": "refractive index and optical absorption", "method": {"name": "r²SCAN+U by independent particles, moved to HSE06's gap, without excitons, local fields, phonons or spin–orbit coupling", "program": "dft", "known_error": "We have no test on magnets, and in our tests on 54 other crystals with direct gaps over 1.2 eV, it missed the refractive index measured below the gap by 3% on average."}, "notes": ["In a magnet one shift for all transitions is crude, and those within an ion's own shell, which colour many such crystals, are missing. Its magnetic order, with its orbitals, has less symmetry than the given structure, and so adds to any difference between polarisations. Domains, or warmth, would average that part out.", "The onsets share the error of HSE06's gap. We have no test on such salts of divalent manganese, and in our tests on ten ionic halides without moments, to which it gave 4 to 6 eV, HSE06 was 1.1 to 2.6 eV narrower than the measured band gap.", "The remaining notes are on the crystal's structure and ground state.", "In our tests on oxides of divalent Mn or Ni, the gap in r²SCAN with a U was mostly too narrow, by up to 1.8 eV.", "r²SCAN+U can choose the wrong magnetic order, or give one to a crystal that really has none."], "caution": "The crystal's structure or ground state is in some doubt; see the notes after the results.", "values": {"refractive_index_at_long_wavelengths": 1.72, "electronic_permittivity": 2.96, "refractive_index_at_589_nm": 1.74, "refractive_index_at_589_nm_by_polarisation": {"along a": 1.76, "along b": 1.72, "along c": 1.74}, "birefringence_at_long_wavelengths": 0.041, "birefringence_at_589_nm": 0.043, "abbe_number": 49, "onset_of_direct_absorption_at_1_per_μm_eV": 5.26, "onset_above_band_gap_eV": 1.24, "onset_of_direct_absorption_at_10_per_μm_eV": 6.17, "direct_absorption_at_589_nm_per_μm": 0, "efficiency_of_an_ideal_solar_cell_0.5_μm_thick_by_direct_absorption_percent": 0.0}, "structure": {"cell": {"a": 9.755, "b": 3.281, "c": 9.642}, "sites": [["Mn", "4c", 0.0922, 0.25, 0.1766], ["Mn", "4c", 0.1386, 0.25, 0.5743], ["B", "4c", 0.1797, 0.25, 0.869], ["O", "4c", 0.0404, 0.25, 0.8531], ["O", "4c", 0.2364, 0.25, 0.0012], ["O", "4c", 0.2635, 0.25, 0.7532], ["F", "4c", 0.0082, 0.25, 0.3907]], "relaxed_in": "r²SCAN+U (U = 1.7 eV on Mn)", "starting_structure": "a guess, made by putting other elements into another crystal's structure, and relaxing or resizing it with learned potentials"}, "ground_state": {"method": "r²SCAN+U", "program": "dft", "energy_above_hull_meV_per_atom": 0, "magnetic_order": "antiferromagnetic"}, "notes_on_the_results": {"notes": ["Every transition is moved up by 1.02 eV, which makes the least direct gap 4.02 eV, as in HSE06. That is also its band gap.", "The transition across r²SCAN+U's least direct gap is forbidden or nearly so: its Kane energy 2|p|²/m is under 0.01 eV. The first transition at that point whose mean Kane energy is 1 eV or more lies 2.51 eV higher.", "Direct absorption that is under 1 per μm, but can still matter in a thick piece, begins at the least direct gap of 4.02 eV.", "Some polarisation reaches 1 per μm at 5.12 eV, and at 5.45 eV all of them do, a spread of 0.33 eV. By axis, it is first reached at 5.14 eV along a, 5.41 eV along b and 5.25 eV along c.", "Up to 11 eV, the mean ε₂, smoothed by 0.1 eV, has a peak of 3.5 at 10.1 eV.", "The remaining notes are on the crystal's structure and ground state.", "In rougher runs, whose k-points may differ, another magnetic order lies only 2.6 meV per Mn above the one that is given, and has a gap in r²SCAN+U that is about 0.4 eV narrower.", "In its magnetic order, a distortion shifts atoms by up to 0.01 Å, which is averaged out in the structure that is given."]}, "run_times": {"this_property": ["HSE06 single point with band energies (56 atoms, 12 k-points, bands at 6 k-points, spin-polarised): 81 s on 32 vCPUs (AMD EPYC).", "r²SCAN+U single point with independent-particle optics (56 atoms, 72 k-points, 36-point k-mesh for the optics, 456 bands, k·p interpolation between the k-points, spin-polarised): 3.3 min on 16 vCPUs (AMD EPYC).", "r²SCAN+U single point with independent-particle optics (56 atoms, 72 k-points, 1 k-point for the optics, 161 empty bands, spin-polarised): 2.0 min on 16 vCPUs (AMD EPYC).", "Together these used 2.1 vCPU-hours."]}}